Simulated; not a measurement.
{"material": "amorphous Sn₅₇Ga₃₄Ge₉ oxide", "family": "amorphous oxide semiconductors", "design": {"base": "Sn", "second": "Ga", "second_percent": 34, "third": "Ge", "third_percent": 9, "fourth": null, "fourth_percent": 0}, "nominal_atomic_percent": {"Ga": 12.01, "Ge": 3.18, "O": 64.66, "Sn": 20.14}, "method": "One cell of this glass, which learned potentials quenched from the melt and DFT then relaxed. One cell's values scatter about the glass's. Springs kept the hot anions from pairing. So fast a quench leaves more disorder than a real glass has, and the composition may really crystallise or unmix. VASP then calculated the cells in r²SCAN+rVV10 at one k-point, without spin. A cell counts as relaxed if no force is over 0.15 eV/Å. A learned potential proposes how the ions follow a strain or a field, and directions in which it slides are pinned. That can leave one cell's modulus a fifth too high. The moduli are Voigt's averages, an upper bound. Neighbours are counted within 1.32 times the cation's usual distance to its three nearest anions, and their means are over the cations. The mean bond length averages each kind of bond's median. The formation energy is from the elements' crystals and molecules, whose runs had their own cutoff and k-meshes, with no correction. The electrons' responses are plain r²SCAN's. ε∞ is from our DFT code, by perturbation theory on a 3×3×3 mesh, with the cells as VASP had relaxed them. The ions' part of κ is VASP's, with Born charges from a finite field at one k-point. The spectrum is VASP's, of independent electrons on a 3×3×3 mesh, with the empty bands raised by HSE06's shift. Tauc's line is fitted where α is 30,000 to 200,000 per cm, and no gap is given where it ends well below the cells' lowest transitions. The index is at 633 nm, from our DFT code's ε∞, with that spectrum's dispersion.", "check_against_measurements": {"summary": "Against measurements on dense films and bulk glasses of oxides and oxynitrides, this method's mean error, and its root-mean-square error in a change, were: density 1% low and 5% (45 cases); Young's modulus 18% low and 21% (29 cases); index 1% high and 3% (34 cases); dielectric constant κ 3% low and 37% (76 cases); Tauc gap 13% low and 23% (31 cases, and 1 with no value). Over amorphous materials of all sorts, they were 1% high and 2% for 50 bond lengths, and 1% high and 13% for 53 coordination numbers. No formation energy or thermal conductivity was compared. Those cases had ε∞ from VASP's finite field at one k-point, so the index and κ with our DFT code's ε∞ haven't been compared with measurements.", "properties": {"density": {"bar": "met", "least_change_taken_as_resolved": "12%"}, "Young's modulus": {"bar": "missed, with an error in a change of 21% (23% among films), against a bar of 11% and 64% for predicting no change", "least_change_taken_as_resolved": "26%"}, "refractive index": {"bar": "missed, with an error in a change of 4.1% among films, against a bar of 3.5% and 19% for predicting no change", "least_change_taken_as_resolved": "7%"}, "dielectric constant κ": {"bar": "missed, with an error in a change of 37% (45% among films), against a bar of 15% and 90% for predicting no change", "least_change_taken_as_resolved": "57%"}, "mean bond length": {"bar": "missed, with an error in a change of 2.7% among films, against a bar of 2% and 22% for predicting no change", "least_change_taken_as_resolved": "4%"}, "mean coordination number": {"bar": "missed, with an error in a change of 13% (15% among films), against a bar of 10% and 69% for predicting no change", "least_change_taken_as_resolved": "17%"}}}, "atoms_in_the_cell": {"Ga": 12, "Ge": 3, "O": 64, "Sn": 20}, "density_g_per_cm3": 5.952, "youngs_modulus_gpa": 110.095, "mean_coordination": 5.4, "mean_bond_length_angstrom": 1.995, "formation_energy_ev_per_atom": -1.811, "static_dielectric_constant": 13.907, "refractive_index": 2.03, "bulk_modulus_gpa": 96.186, "shear_modulus_gpa": 42.045, "electronic_dielectric_constant": 3.96, "hse06_gap_between_levels_at_gamma_ev": 2.655, "failures": [], "structure_from_the_learned_potential": {"cubic_cell_side_angstrom": 10.77, "positions_angstrom": {"Ga": [[0.502, 2.166, 0.132], [5.194, 5.958, 2.064], [8.055, 10.306, 6.925], [1.957, 4.256, 7.921], [9.511, 1.246, 2.435], [7.853, 5.105, 7.093], [4.739, 5.83, 9.725], [9.344, 4.376, 1.658], [3.455, 0.887, 4.183], [3.94, 2.905, 9.293], [5.253, 9.875, 6.087], [6.43, 3.227, 0.188]], "Ge": [[3.315, 7.874, 0.936], [3.041, 0.636, 7.83], [9.784, 4.509, 9.15]], "O": [[6.285, 9.656, 7.653], [4.378, 0.873, 6.532], [6.747, 6.516, 6.583], [0.84, 5.773, 3.963], [8.083, 1.589, 3.512], [6.355, 4.838, 10.027], [1.372, 0.359, 7.254], [2.933, 9.59, 0.902], [1.434, 4.582, 6.179], [8.863, 4.645, 10.651], [6.857, 7.332, 4.159], [3.455, 0.958, 9.558], [7.247, 1.665, 10.269], [8.932, 8.592, 7.033], [6.657, 6.76, 1.227], [3.516, 9.631, 7.862], [5.7, 2.102, 4.411], [0.123, 0.464, 3.349], [9.033, 0.277, 0.91], [9.962, 10.659, 6.068], [5.572, 2.881, 8.36], [7.31, 9.616, 2.385], [10.216, 2.678, 1.594], [7.103, 9.939, 5.288], [4.478, 8.187, 5.79], [3.354, 6.333, 4.632], [0.328, 5.066, 1.517], [5.715, 5.058, 3.567], [9.268, 5.792, 6.031], [8.76, 6.07, 8.62], [7.456, 1.334, 7.015], [0.381, 8.798, 9.137], [3.498, 4.769, 8.878], [5.392, 10.015, 10.535], [9.188, 6.611, 1.467], [10.769, 8.845, 1.409], [8.695, 3.691, 7.939], [4.674, 2.624, 0.256], [3.762, 7.573, 10.013], [1.685, 8.374, 3.198], [2.899, 0.895, 2.339], [1.945, 6.78, 1.079], [2.389, 2.235, 4.869], [10.187, 2.607, 9.471], [5.865, 0.806, 1.772], [9.462, 7.831, 3.806], [0.623, 5.02, 8.879], [6.044, 7.149, 9.171], [7.124, 3.891, 5.767], [4.457, 4.31, 5.886], [2.036, 3.14, 10.735], [10.287, 2.661, 5.27], [7.326, 3.671, 1.738], [8.176, 8.705, 10.667], [1.143, 7.992, 6.27], [2.18, 10.365, 4.778], [4.161, 5.3, 0.7], [3.077, 4.04, 2.82], [9.067, 10.69, 8.766], [4.76, 10.362, 4.225], [8.941, 4.505, 3.527], [4.388, 7.607, 2.274], [0.768, 0.364, 0.362], [2.718, 2.537, 7.852]], "Sn": [[1.393, 10.179, 2.168], [2.784, 4.338, 4.711], [8.447, 1.823, 8.687], [7.165, 10.518, 0.507], [5.661, 2.583, 6.453], [4.999, 8.854, 8.947], [7.909, 7.753, 2.464], [7.139, 3.516, 3.737], [6.557, 0.268, 3.657], [4.096, 0.674, 0.701], [10.058, 9.71, 10.463], [2.253, 4.691, 1.163], [2.581, 8.255, 4.988], [5.286, 6.25, 5.233], [0.674, 1.053, 5.317], [10.421, 4.582, 4.981], [8.366, 7.536, 5.494], [0.281, 6.995, 2.389], [7.699, 6.484, 10.271], [0.163, 9.347, 7.284]]}}, "structure_relaxed_by_dft": {"cubic_cell_side_angstrom": 10.75, "positions_angstrom": {"Ga": [[0.511, 2.163, 0.127], [5.208, 5.926, 2.048], [8.047, 10.292, 6.909], [1.948, 4.264, 7.9], [9.492, 1.247, 2.442], [7.828, 5.11, 7.067], [4.735, 5.829, 9.677], [9.322, 4.388, 1.655], [3.475, 0.92, 4.201], [3.887, 2.897, 9.31], [5.223, 9.851, 6.092], [6.426, 3.228, 0.156]], "Ge": [[3.334, 7.865, 0.944], [3.018, 0.647, 7.813], [9.772, 4.527, 9.125]], "O": [[6.277, 9.672, 7.654], [4.348, 0.892, 6.497], [6.71, 6.516, 6.566], [0.834, 5.725, 3.947], [8.054, 1.567, 3.522], [6.352, 4.837, 9.959], [1.345, 0.35, 7.252], [2.944, 9.581, 0.925], [1.401, 4.587, 6.169], [8.838, 4.661, 10.618], [6.828, 7.294, 4.128], [3.428, 0.929, 9.552], [7.254, 1.655, 10.237], [8.905, 8.563, 7.059], [6.675, 6.726, 1.207], [3.522, 9.622, 7.803], [5.657, 2.075, 4.399], [0.131, 0.468, 3.355], [9.019, 0.26, 0.923], [9.926, 10.616, 6.044], [5.529, 2.856, 8.369], [7.28, 9.576, 2.364], [10.193, 2.677, 1.586], [7.109, 9.866, 5.272], [4.472, 8.146, 5.809], [3.335, 6.331, 4.595], [0.353, 5.04, 1.491], [5.703, 5.022, 3.56], [9.225, 5.81, 5.993], [8.755, 6.08, 8.578], [7.439, 1.342, 6.995], [0.405, 8.766, 9.133], [3.486, 4.776, 8.846], [5.386, 9.99, 10.52], [9.204, 6.562, 1.522], [0.014, 8.823, 1.417], [8.691, 3.695, 7.904], [4.671, 2.616, 0.277], [3.755, 7.575, 9.988], [1.692, 8.36, 3.205], [2.905, 0.908, 2.353], [1.966, 6.769, 1.095], [2.358, 2.253, 4.86], [10.182, 2.617, 9.443], [5.861, 0.797, 1.775], [9.439, 7.865, 3.823], [0.638, 5.042, 8.887], [6.034, 7.156, 9.119], [7.088, 3.882, 5.751], [4.42, 4.313, 5.877], [2.068, 3.122, 10.694], [10.25, 2.643, 5.3], [7.306, 3.66, 1.726], [8.178, 8.668, 10.637], [1.136, 7.967, 6.264], [2.188, 10.356, 4.782], [4.17, 5.288, 0.677], [3.089, 4.027, 2.804], [9.083, 10.677, 8.757], [4.748, 10.313, 4.225], [8.91, 4.466, 3.533], [4.424, 7.594, 2.273], [0.779, 0.359, 0.373], [2.68, 2.53, 7.84]], "Sn": [[1.405, 10.163, 2.188], [2.744, 4.349, 4.687], [8.451, 1.83, 8.654], [7.157, 10.497, 0.5], [5.625, 2.595, 6.455], [4.979, 8.853, 8.924], [7.909, 7.728, 2.46], [7.105, 3.484, 3.722], [6.54, 0.231, 3.651], [4.091, 0.675, 0.713], [10.061, 9.684, 10.455], [2.271, 4.678, 1.148], [2.582, 8.251, 4.995], [5.267, 6.231, 5.203], [0.668, 1.044, 5.318], [10.372, 4.567, 4.986], [8.314, 7.569, 5.484], [0.305, 6.974, 2.39], [7.678, 6.492, 10.208], [0.146, 9.313, 7.284]]}}, "run_times": ["r²SCAN response to a field in our DFT code, 4 runs (99 atoms): 26 to 32 s each on one H100."]}